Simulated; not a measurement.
{"formula": "HfZrCu2Ge4", "space_group": "P4mm", "property": "Bader charges", "method": {"name": "r²SCAN, with Bader's analysis of the density", "program": "our DFT code", "known_error": "In our tests on over 100 crystals, our DFT code's and VASP's mean charges of an element differed by 0.01 e in the median, and by about 0.3 e at most, in perchlorates, where our DFT code's match a calculation with all the electrons."}, "notes": ["Sites are numbered by element in the order of the structure's list, and are given only where an element's atoms differ by 0.05 e or more.", "A Bader charge is not an oxidation state: in a salt it's usually smaller, and in an alloy it also counts how the atoms share the space.", "Our own script averages the atoms' charges, and gives any maximum of the density on a bond between two like atoms of a non-metal or metalloid to those atoms.", "Electrons between the atoms, as in an electride, count as an atom's unless the density has a maximum there.", "The values leave out spin–orbit coupling."], "values": {"mean_charges_e": {"Hf": 1.57, "Zr": 1.53, "Cu": -0.17, "Ge": -0.69}, "charges_of_unlike_sites_e": {"Ge1": -0.79, "Ge2": -0.81, "Ge3": -0.58}, "mean_basin_volumes_Å3": {"Hf": 14.0, "Zr": 14.2, "Cu": 12.8, "Ge": 19.2}}, "structure": {"cell": {"a": 3.777, "c": 9.149}, "sites": [["Hf", "1a", 0, 0, 0], ["Zr", "1b", 0.5, 0.5, 0.4749], ["Cu", "2c", 0.5, 0, 0.7405], ["Ge", "1a", 0, 0, 0.5678], ["Ge", "1b", 0.5, 0.5, 0.9128], ["Ge", "2c", 0.5, 0, 0.2361]], "relaxed_in": "r²SCAN", "starting_structure": "a calculated one from the Open Quantum Materials Database"}, "ground_state": {"method": "r²SCAN", "program": "our DFT code", "energy_above_hull_meV_per_atom": 0, "magnetic_order": "none"}, "run_times": {"this_property": ["Our DFT code, r²SCAN single point with Bader charges (8 atoms, 648 k-points): 37 s on 4 vCPUs (AMD EPYC)."]}}